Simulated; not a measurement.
{"formula": "KCaGeBr5", "space_group": "C2/c", "property": "effective masses", "method": {"name": "r²SCAN+rVV10 without spin–orbit coupling or phonons, as the bare bands' conductivity masses, averaged over each edge's carriers at 300 K", "program": "The DFT code and BoltzTraP2 26.3.1", "known_error": "In our tests against HSE06 with spin–orbit coupling, r²SCAN's mean masses were 8% off for the electrons of 12 semiconductors and 13% off for the holes of nine, which were mostly too light."}, "notes": ["A carrier's mass is the harmonic mean over directions.", "The distance to the next band is the least at one k-point, among the states within 0.1 eV of the edge.", "Coordinates of k are in the reciprocal axes of the conventional cell.", "The remaining notes are on the crystal's structure and ground state.", "The gap of a halide in r²SCAN+rVV10 is typically 25 to 35% too narrow, by our tests."], "structure": {"cell": {"a": 10.219, "b": 11.268, "c": 10.352, "beta": 114.05}, "sites": [["K", "4e", 0, 0.0852, 0.25], ["Ca", "4c", 0.25, 0.25, 0], ["Ge", "4e", 0, 0.4915, 0.25], ["Br", "4e", 0, 0.7956, 0.25], ["Br", "8f", 0.0201, 0.3352, 0.0806], ["Br", "8f", 0.2072, 0.0148, 0.0846]], "relaxed_in": "r²SCAN+rVV10", "starting_structure": "a calculated one from the Alexandria database"}, "values": {"electron_mass_mₑ": 1.5, "electron_masses_by_direction_mₑ": {"at 10° from c": 0.77, "at 10° from the normal to the bc plane": 2.5, "along b": 3.2}, "electron_density_of_states_mass_mₑ": 2.6, "effective_density_of_conduction_states_at_300_K_per_cm3": 1.1e+20, "conduction_bottom_at": "zone-boundary point k = (0.5, 0.5, −0.5)", "distance_to_the_next_conduction_band_eV": 0.06, "hole_mass_mₑ": 1.2, "hole_masses_by_direction_mₑ": {"at 13° from the normal to the bc plane": 0.48, "at 13° from c": 3.7, "along b": 8.1}, "hole_density_of_states_mass_mₑ": 3.5, "effective_density_of_valence_states_at_300_K_per_cm3": 1.7e+20, "valence_top_at": "near k = (0.33, 0.06, −0.58)", "distance_to_the_next_valence_band_eV": 0.14}, "ground_state": {"method": "r²SCAN+rVV10", "program": "dft", "energy_above_hull_meV_per_atom": 57, "magnetic_order": "none"}, "run_times": {"this_property": ["r²SCAN+rVV10 single point with band energies, 6 runs (16 atoms, 18 k-points): from 13 s (bands at 32 k-points) to 56 s (bands at 320 k-points) on 16 vCPUs (Intel Xeon), summing to 3.0 min.", "r²SCAN+rVV10 single point with band energies (16 atoms, 18 k-points, bands at 1 k-point): 17 s on 4 vCPUs (Intel Xeon).", "BoltzTraP2, band interpolation and Boltzmann transport (16 atoms, 6 bands, 558 irreducible k-points): 13 s on 4 vCPUs (AMD EPYC).", "Together these used 49 vCPU-minutes."]}}